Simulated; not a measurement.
{"formula": "NaY(BH4)4", "space_group": "C222_1", "property": "electric field gradients and quadrupole couplings", "method": {"name": "r²SCAN", "program": "dft", "known_error": "In our tests on 74 crystals, 83 quadrupole couplings of various elements lay typically 10% from the measured ones, and within 25% four times in five, though small ones can be far off."}, "notes": ["The gradients are for atoms at rest. Vzz is the tensor's principal value of largest size. A coupling is the size of eQVzz/h, for the isotope's tabulated quadrupole moment Q (Stone, IAEA, INDC(NDS)-0833, 2021). A site's number counts its element's sites in the structure's order.", "Our tests had no ²H.", "The remaining notes are on the crystal's structure and ground state.", "The gap in r²SCAN is typically 20 to 30% too narrow, by our tests."], "structure": {"cell": {"a": 8.561, "b": 12.145, "c": 9.133}, "sites": [["Na", "4a", 0.0645, 0, 0], ["Y", "4b", 0, 0.6547, 0.25], ["B", "8c", 0.0019, 0.2276, 0.9698], ["B", "8c", 0.2382, 0.4614, 0.7508], ["H", "8c", -0.0003, 0.1729, 0.4211], ["H", "8c", 0.0314, 0.3241, 0.9998], ["H", "8c", 0.102, 0.1976, 0.8807], ["H", "8c", 0.125, 0.2255, 0.5942], ["H", "8c", 0.1411, 0.4948, 0.8395], ["H", "8c", 0.1438, 0.0149, 0.7433], ["H", "8c", 0.1755, 0.466, 0.6291], ["H", "8c", 0.236, 0.1362, 0.2764]], "relaxed_in": "r²SCAN", "starting_structure": "a calculated one from the Materials Project"}, "values": {"sites": {"Na": {"Vzz_1e21_V_per_m2": -0.79, "asymmetry": 0.65, "isotope": "23Na", "quadrupole_coupling_size_MHz": 1.99, "highest_NQR_line_MHz": 1.07}, "Y": {"Vzz_1e21_V_per_m2": -1.47, "asymmetry": 0.44}, "B1": {"Vzz_1e21_V_per_m2": -0.71, "asymmetry": 0.2, "Vzz_axis": "towards a neighbouring H", "isotope": "11B", "quadrupole_coupling_size_MHz": 0.701, "highest_NQR_line_MHz": 0.353}, "B2": {"Vzz_1e21_V_per_m2": -0.56, "asymmetry": 0.34, "Vzz_axis": "towards a neighbouring H", "isotope": "11B", "quadrupole_coupling_size_MHz": 0.551, "highest_NQR_line_MHz": 0.281}, "H1": {"Vzz_1e21_V_per_m2": 1.97, "asymmetry": 0.08, "isotope": "2H", "quadrupole_coupling_size_MHz": 0.136, "highest_NQR_line_MHz": 0.105}, "H2": {"Vzz_1e21_V_per_m2": 1.66, "asymmetry": 0.19, "isotope": "2H", "quadrupole_coupling_size_MHz": 0.114, "highest_NQR_line_MHz": 0.091}, "H3": {"Vzz_1e21_V_per_m2": 1.58, "asymmetry": 0.24, "isotope": "2H", "quadrupole_coupling_size_MHz": 0.109, "highest_NQR_line_MHz": 0.088}, "H4": {"Vzz_1e21_V_per_m2": 1.61, "asymmetry": 0.21, "isotope": "2H", "quadrupole_coupling_size_MHz": 0.111, "highest_NQR_line_MHz": 0.089}, "H5": {"Vzz_1e21_V_per_m2": 1.66, "asymmetry": 0.19, "isotope": "2H", "quadrupole_coupling_size_MHz": 0.115, "highest_NQR_line_MHz": 0.092}, "H6": {"Vzz_1e21_V_per_m2": 1.95, "asymmetry": 0.07, "isotope": "2H", "quadrupole_coupling_size_MHz": 0.135, "highest_NQR_line_MHz": 0.104}, "H7": {"Vzz_1e21_V_per_m2": 1.6, "asymmetry": 0.23, "isotope": "2H", "quadrupole_coupling_size_MHz": 0.111, "highest_NQR_line_MHz": 0.089}, "H8": {"Vzz_1e21_V_per_m2": 1.64, "asymmetry": 0.22, "isotope": "2H", "quadrupole_coupling_size_MHz": 0.113, "highest_NQR_line_MHz": 0.091}}}, "ground_state": {"method": "r²SCAN", "program": "dft", "energy_above_hull_meV_per_atom": 14, "magnetic_order": "none"}, "notes_on_the_results": {"notes": ["By Löwdin's projections, B1's p orbital along the axis of Vzz holds 1.03 electrons, and the two across it 0.87 each on average; B2's p orbital along the axis of Vzz holds 1.03 electrons, and the two across it 0.88 each on average. These counts move charge from anions to cations, so they compare only between sites with like neighbours, and to about 0.03 electron. In our tests an imbalance of under 0.2 electron followed the gradient poorly."]}, "run_times": {"this_property": ["r²SCAN single point with electric field gradients (44 atoms, 96 k-points): 8 s on 16 vCPUs (AMD EPYC).", "r²SCAN single point (44 atoms, 96 k-points): 14 s on 16 vCPUs (AMD EPYC).", "Together these used 5.9 vCPU-minutes."]}}